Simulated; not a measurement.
{"formula": "CaAgGe2", "space_group": "Pnma", "property": "orbital make-up of the electronic states", "method": {"name": "r²SCAN, with Löwdin's projections of the states", "program": "our DFT code", "known_error": "In our tests on 61 crystals, our DFT code and VASP agreed within 0.05 eV on a centre and 1 point on a share nine times in ten, but another choice of orbitals often changes a share by 10 to 60% of itself, and typically moves a centre by 0.1 eV, or by 0.3 for an early metal's d and 0.7 for a metal's p."}, "notes": ["Our DFT code projects the states on free atoms' orbitals, made orthogonal by Löwdin's method, and our own script averages over energy, so counts and shares are approximate.", "A shell's centre is the mean energy of the middle 80% of its filled states, over all its element's atoms, and its marks are the means around their 10% and 90% points. Its count includes its share of the bonds, so a formally empty shell has one too.", "Energies are from the Fermi level, and states are counted down to −12 eV, or −17 for Ge 4s and Ge 4p. A shell may have gaps between its marks, so its centre is a mean and needn't be a level. Weight in a distant band can pull a mark far out, and the centre too.", "Densities of states are of both spins, and are converged to about 5%, except beside narrow peaks and in dips. Those at the Fermi level are averaged over about 0.1 eV, so beside a steep edge they take in its tail.", "The rest of the states lies in shells that aren't named, such as most elements' outer s, or in no orbital, as between the atoms. Most metals' empty p shells aren't projected on, so their neighbours' counts and shares take in part of that weight.", "The empty d shell of Ca is projected on for the shares, and not for the counts.", "The d shell of Ca is wide enough to take in part of the neighbours' states, so its weight at the Fermi level can be too high."], "values": {"filled_shells": {"Ag 4d": {"electrons_per_atom": 9.8, "centre_eV": -5.24, "lower_mark_eV": -6.0, "upper_mark_eV": -4.0}, "Ge 4s": {"electrons_per_atom": 1.5, "centre_eV": -8.72, "lower_mark_eV": -11.3, "upper_mark_eV": -3.3}, "Ge 4p": {"electrons_per_atom": 3.3, "centre_eV": -3.04, "lower_mark_eV": -7.3, "upper_mark_eV": -0.8}}, "states_at_the_fermi_level_per_eV_per_atom": 0.25, "mean_states_per_eV_per_atom_in_ranges_from_the_fermi_level": {"−1.5 to 0 eV": 0.37, "−0.3 to 0 eV": 0.27, "0 to 0.3 eV": 0.23, "0 to 1.5 eV": 0.24}, "shares_at_the_fermi_level_percent": {"Ge 4p": 60, "Ca 3d": 22, "Ag 4d": 7, "Ge 4s": 4, "the rest": 7}, "states_at_the_fermi_level_per_eV_per_atom_of_its_element": {"Ca 3d": 0.22, "Ag 4d": 0.07, "Ge 4s": 0.018, "Ge 4p": 0.3}}, "structure": {"cell": {"a": 6.954, "b": 4.386, "c": 11.198}, "sites": [["Ca", "4c", 0.1498, 0.25, 0.143], ["Ag", "4c", 0.1502, 0.25, 0.4366], ["Ge", "4c", 0.0293, 0.25, 0.6608], ["Ge", "4c", 0.1654, 0.25, 0.8642]], "relaxed_in": "r²SCAN", "starting_structure": "a calculated one from the Alexandria database"}, "ground_state": {"method": "r²SCAN", "program": "our DFT code", "energy_above_hull_meV_per_atom": 34, "magnetic_order": "none"}, "notes_on_the_results": {"notes": ["Within 1.5 eV of the Fermi level the density of states, per eV and atom and averaged over about 0.1 eV, is highest (0.57) at −1.10 eV. Within 1.5 eV of the Fermi level it is lowest (0.15) at +0.75 eV."]}, "run_times": {"this_property": ["Our DFT code, r²SCAN single point with density of states, 2 runs (16 atoms, 160 k-points, 900-point k-mesh for the density of states): 86 to 99 s each on 16 vCPUs (Intel Xeon).", "Of these, the runs added for the analysis of the shells (methods run: r²SCAN) used 23 vCPU-minutes.", "Of these, the runs added for the analysis of the Fermi level (methods run: r²SCAN) used 26 vCPU-minutes.", "A calculation may also rest on runs that weren't added for it."]}}